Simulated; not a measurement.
{"formula": "CaAu2SnS4", "space_group": "I222", "property": "spin–orbit splittings at the band edges", "method": {"name": "r²SCAN with spin–orbit coupling", "program": "dft", "known_error": "In our tests on 11 semiconductors with no atom heavier than tellurium, r²SCAN's split-off energies were typically 5% under the measured ones (in Carrier and Wei, arXiv:cond-mat/0403409), while its gaps are usually too narrow, and its spin splittings have had only one test against measurement (Sakano et al., arXiv:1205.3005)."}, "notes": ["The bands, and so the gap, were made self-consistent with spin–orbit coupling, with no atom moved.", "Coordinates of k are in the reciprocal axes of the conventional cell.", "The remaining notes are on the crystal's structure and ground state.", "The gap in r²SCAN+rVV10 is typically 20 to 30% too narrow, by our tests."], "values": {"r²SCAN_gap_without_the_coupling_eV": 1.41, "r²SCAN_gap_with_the_coupling_eV": 1.34, "valence_top_at": "near k = (0.04, 0, 1)", "conduction_bottom_at": "near k = (0.01, 0, 0)", "valence_spin_splitting_meV": 9, "valence_spin_splitting_coefficient_α_eV_Å": 0.13, "conduction_spin_splitting_meV": 5, "conduction_spin_splitting_coefficient_α_eV_Å": 0.26}, "structure": {"cell": {"a": 6.436, "b": 7.096, "c": 8.528}, "sites": [["Ca", "2a", 0, 0, 0], ["Au", "4h", 0.5, 0.2819, 0], ["Sn", "2d", 0, 0.5, 0], ["S", "8k", 0.2091, 0.2891, 0.8404]], "relaxed_in": "r²SCAN+rVV10", "starting_structure": "a calculated one from the Alexandria database"}, "ground_state": {"method": "r²SCAN+rVV10", "program": "dft", "energy_above_hull_meV_per_atom": 90, "magnetic_order": "none"}, "notes_on_the_results": {"notes": ["Without the coupling, neither edge is a threefold level that lies clear of the other bands, so no split-off energy is given.", "Spins at the valence edge: the band's two branches lie 8.9 meV apart. The edge lies 0.036 Å⁻¹ from the zone-boundary point k = (0, 0, 1), where time reversal makes them meet, and 2.4 meV higher than the band there. Near that point they part by 2αk, with a linear coefficient α of 0.13 eV Å across [0 0 1] and next to nothing along it. The spins point towards the point or away from it, in a radial pattern. Their component along any one axis makes up at most 53% of their squared length, with each direction of k weighted by its splitting squared. Rashba's pattern makes up 0% of the spins' squared length, with the same weights.", "Spins at the conduction edge: the band's two branches lie 5.3 meV apart. The edge lies 0.011 Å⁻¹ from Γ, where time reversal makes them meet, and 1.4 meV lower than the band there. Near Γ they part by 2αk, with a linear coefficient α of 0.26 eV Å along [1 0 0], 0.14 along [0 1 0], and next to nothing at right angles to both. The spins turn the opposite way to k as k goes round the point, in Dresselhaus's pattern. Their component along any one axis makes up at most 76% of their squared length, with each direction of k weighted by its splitting squared. Rashba's pattern makes up 0% of the spins' squared length, with the same weights."]}, "run_times": {"this_property": ["r²SCAN single point, 2 runs (8 atoms): 10 s (48 k-points) and 19 s (192 k-points) on 4 vCPUs (AMD EPYC).", "r²SCAN single point with band energies, 2 runs (8 atoms, 48 k-points): 9 s (bands at 8 k-points) and 25 s (bands at 70 k-points) on 4 vCPUs (AMD EPYC).", "r²SCAN+SOC single point with band energies (8 atoms, 48 k-points, with a search for the band edges over many further k-points): 37 s on 16 vCPUs (AMD EPYC).", "Together these used 14 vCPU-minutes."]}}